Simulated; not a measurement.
{"material": "amorphous SiO₂/largely crystalline HfO₂ with an oxide layer of 75% Zr and 25% Sr", "family": "dipole layers between amorphous silica and largely crystalline hafnia", "design": {"dopant": "Sr", "codopant": "Zr", "share": 75}, "added_cations_1e14_per_cm2": {"Sr": 1.81, "Zr": 5.44}, "method": "Learned potentials made this structure. NEP89 quenched the two films, and PET-MAD relaxed them, and then, with every mass set to 25 u, melted the middle of the stack at 5000 K, held it at 3200 K for 4.5 ps, cooled it to 1400 K in 9 ps and then to 100 K, and relaxed it. r²SCAN at 500 eV (PAW, Γ point, dipole correction) then relaxed it for up to 12 steps, towards 0.12 eV/Å. Atoms tagged 0 stayed where the potentials put them, and those tagged 2 moved as one body. The undoped stacks' and crystalline oxides' values were calculated beforehand in the DFT code, with the same PAW files. A threshold shift is the vacuum step of a blank, which is the same stack with a layer of HfO₂, less this stack's.", "check_against_measurements": "This method missed its check: for six elements, differences between mean shifts were 0.32 V off, where 0.25 was allowed and predicting no change gives 0.44. That supports a large change's direction, and not its size. The other quantities are unchecked. Measured with Sr alone, in other stacks: the most negative of five caps of unknown dose (Kirsch et al., Applied Physics Letters, 2008), whose shifts were 0.25 to 0.6 V in size (Sivasubramani et al., VLSI Symposium 2007). No measured shift was compared for Zr.", "limits": "There is no silicon channel, gate metal or fixed charge, and the layer was put at the interface by hand. The potentials have no explicit long-range electrostatics. PET-MAD's energies favour large dipoles more than r²SCAN's do, so it probably exaggerates differences between layers. The slab's free faces can set its gap. The melt's height is fixed by an assumed volume for each oxide, which the added thickness mostly repeats.", "note": "This is one small glass. Its step scatters from glass to glass by 0.6 to 1.2 V, depending on the layer, so only the mean of many is a prediction. A state's shares are as the DFT code divides it among the atoms, and another division would give other shares.", "zero_of_the_shifts": "The blank only adds HfO₂ to HfO₂, which should shift nothing, yet its vacuum step lies 0.26 ± 0.05 V from that of the stack with no layer, for an unknown cause. So the zero of these shifts is unsure by about that much, and those from the blank were mostly more negative than the measured ones.", "threshold_shift_of_all_cells_V": {"mean": -0.429, "standard_error": 0.064, "cells": 127, "mean_from_the_stack_with_no_layer": -0.161}, "r2SCAN": {"vacuum_step_hafnia_less_silica_eV": -2.117, "slab_gap_eV": 4.21, "highest_filled_state_shares": {"O": 0.95, "Si": 0.01, "Hf": 0.02, "Zr": 0.02, "Sr": 0.0}, "lowest_empty_state_shares": {"O": 0.4, "Si": 0.0, "Hf": 0.6, "Zr": 0.0, "Sr": 0.0}, "threshold_shift_V": 0.547, "largest_force_left_eV_per_angstrom": 0.118, "dopants": {"Sr": {"effective_coordination_number": 4.68, "oxygen_bond_angstrom": 2.519, "share_of_its_oxygens_on_Si": 0.18, "share_of_its_oxygens_on_Hf": 0.73}, "Zr": {"effective_coordination_number": 4.98, "oxygen_bond_angstrom": 2.059, "share_of_its_oxygens_on_Si": 0.6, "share_of_its_oxygens_on_Hf": 0.4}}, "Si_O_Si_bridges": 40, "oxygens_on_one_Si": 16, "O_O_bonds": 0}, "structure_from_the_learned_potentials": {"cell_angstrom": [10.5, 10.5, 29.0], "elements": "O Si Si O O Si Si O O Si O O O O O O Si Si O O O O O Si O O O O O Si O O Si Si Si O O O O O Si O Si O O Si O Si O O O O O O Si Si Si O Si O Si O O O O O Si Si Si O O O O O O O Hf O O Hf Hf O Hf O Hf O O Hf O O O Hf O O Hf O Hf O O Hf O O O O Hf O O O Hf Hf O O O Hf O Hf O Hf O O O Hf O Hf O Hf O O O Hf O O Hf O O Hf O Hf O O O Hf O O O Zr O Zr O O Zr Zr Sr O Zr O O O O O O O O O Sr Zr", "tags": "0111011010010010000011001111000001011000110100110100011000110100110110001221211212112121121222211112112222122112222121112112211212111221221121221111111111111111111111", "positions_angstrom": [[3.617, 1.126, 7.372], [10.198, 2.346, 11.467], [7.453, 3.908, 11.034], [7.866, 0.383, 10.124], [2.63, 7.328, 5.546], [5.615, 8.387, 12.552], [2.699, 2.166, 11.46], [6.095, 4.151, 5.782], [6.423, 9.503, 11.689], [1.507, 3.139, 6.168], [9.418, 0.23, 5.999], [1.546, 8.092, 9.804], [2.141, 4.634, 5.929], [0.182, 6.115, 5.991], [6.398, 3.061, 10.103], [10.441, 2.784, 5.836], [6.279, 2.517, 5.973], [1.749, 6.162, 6.322], [7.219, 9.412, 6.851], [8.988, 1.961, 7.922], [1.658, 9.103, 12.278], [10.281, 1.302, 10.206], [2.459, 2.173, 5.272], [8.832, 9.543, 6.952], [6.852, 3.673, 12.504], [3.779, 8.856, 10.507], [8.272, 8.064, 10.306], [2.626, 6.688, 11.681], [9.32, 8.074, 6.556], [2.61, 7.685, 8.641], [4.846, 8.746, 6.312], [6.202, 2.205, 7.572], [6.778, 5.261, 6.773], [7.905, 9.504, 11.024], [9.443, 6.507, 6.927], [7.663, 5.446, 10.477], [4.351, 9.056, 13.299], [1.699, 2.822, 7.763], [9.465, 6.393, 8.559], [7.808, 2.2, 5.521], [9.829, 5.881, 12.96], [5.438, 7.207, 11.371], [3.26, 8.761, 6.089], [9.881, 6.228, 11.366], [5.09, 1.649, 5.256], [9.194, 1.832, 6.297], [2.912, 1.673, 9.918], [2.366, 8.238, 11.18], [9.324, 9.931, 8.451], [6.551, 7.77, 13.72], [3.969, 6.852, 8.955], [2.619, 8.9, 7.567], [6.53, 4.688, 8.273], [9.005, 3.356, 11.031], [2.405, 6.46, 15.292], [3.077, 2.262, 8.399], [6.088, 8.315, 7.218], [6.265, 6.781, 6.728], [8.83, 6.544, 10.109], [1.23, 3.046, 11.451], [3.602, 1.123, 5.741], [3.606, 3.473, 11.833], [8.343, 5.433, 6.428], [1.749, 6.509, 7.929], [2.725, 3.072, 16.279], [9.752, 7.248, 13.846], [5.746, 3.326, 8.65], [9.111, 0.862, 9.166], [4.909, 7.789, 9.946], [5.972, 8.356, 8.851], [3.092, 10.142, 5.239], [4.138, 3.494, 8.499], [2.731, 1.089, 12.647], [0.32, 8.053, 21.738], [0.368, 9.804, 23.693], [9.564, 9.854, 19.34], [1.734, 9.802, 22.218], [1.203, 8.239, 17.773], [3.328, 10.122, 15.884], [6.983, 2.795, 22.236], [2.729, 6.555, 18.397], [5.572, 1.05, 21.748], [8.037, 2.928, 18.02], [4.255, 2.808, 19.908], [9.575, 4.546, 23.328], [3.775, 8.431, 18.557], [8.427, 9.8, 23.758], [0.238, 4.584, 19.555], [1.779, 4.623, 18.266], [8.094, 4.545, 21.95], [9.501, 6.61, 19.582], [6.983, 6.296, 22.236], [3.17, 9.8, 23.752], [8.429, 6.3, 23.758], [1.734, 2.801, 22.215], [6.262, 9.793, 20.041], [5.544, 7.94, 19.541], [0.597, 9.99, 14.775], [8.505, 2.996, 16.071], [6.986, 9.797, 22.232], [1.417, 1.097, 17.988], [1.587, 9.795, 20.085], [5.613, 2.796, 23.709], [5.568, 4.545, 21.75], [1.733, 6.302, 22.218], [2.849, 8.052, 21.934], [2.084, 7.918, 14.716], [8.098, 8.047, 21.945], [9.573, 8.048, 23.328], [5.466, 4.471, 19.621], [6.765, 6.264, 20.116], [5.569, 8.041, 21.749], [8.428, 2.795, 23.761], [9.575, 1.049, 23.327], [5.614, 6.294, 23.709], [2.665, 9.948, 17.702], [0.318, 4.551, 21.736], [5.617, 1.18, 19.572], [6.647, 7.691, 17.946], [3.502, 6.298, 16.498], [0.37, 2.801, 23.694], [2.856, 2.743, 18.368], [6.824, 2.836, 20.081], [4.316, 4.549, 23.33], [5.612, 9.798, 23.699], [10.47, 8.105, 15.531], [1.472, 6.417, 20.038], [2.852, 1.05, 21.932], [9.518, 2.508, 19.325], [4.316, 8.049, 23.33], [4.437, 4.078, 17.834], [6.904, 4.591, 18.137], [0.227, 0.955, 19.64], [2.847, 4.554, 21.934], [0.369, 6.3, 23.694], [0.173, 8.268, 19.637], [0.322, 1.055, 21.736], [4.318, 1.048, 23.329], [7.54, 1.165, 14.271], [1.479, 2.813, 20.045], [8.1, 1.048, 21.941], [8.049, 6.265, 18.264], [3.171, 2.801, 23.745], [3.171, 6.303, 23.749], [4.013, 0.828, 18.339], [2.564, 9.918, 13.87], [9.477, 4.611, 18.017], [9.206, 0.091, 13.91], [8.964, 9.67, 12.227], [6.356, 5.136, 15.266], [7.22, 3.196, 14.402], [2.373, 4.917, 12.381], [0.326, 3.838, 15.831], [9.998, 1.796, 12.961], [4.356, 4.176, 15.851], [5.445, 2.645, 15.204], [8.732, 9.157, 15.32], [0.941, 6.136, 15.906], [3.08, 5.289, 14.299], [8.855, 6.833, 16.471], [6.767, 1.352, 17.913], [4.252, 6.158, 19.582], [0.589, 4.934, 13.303], [8.581, 5.12, 13.737], [5.906, 0.223, 15.837], [7.647, 6.612, 14.838]]}, "structure_after_r2SCAN": {"cell_angstrom": [10.5, 10.5, 29.0], "elements": "O Si Si O O Si Si O O Si O O O O O O Si Si O O O O O Si O O O O O Si O O Si Si Si O O O O O Si O Si O O Si O Si O O O O O O Si Si Si O Si O Si O O O O O Si Si Si O O O O O O O Hf O O Hf Hf O Hf O Hf O O Hf O O O Hf O O Hf O Hf O O Hf O O O O Hf O O O Hf Hf O O O Hf O Hf O Hf O O O Hf O Hf O Hf O O O Hf O O Hf O O Hf O Hf O O O Hf O O O Zr O Zr O O Zr Zr Sr O Zr O O O O O O O O O Sr Zr", "tags": "0111011010010010000011001111000001011000110100110100011000110100110110001221211212112121121222211112112222122112222121112112211212111221221121221111111111111111111111", "positions_angstrom": [[3.617, 1.126, 7.372], [10.316, 2.461, 11.295], [7.544, 3.958, 10.946], [7.933, 0.476, 10.109], [2.63, 7.328, 5.546], [5.661, 8.548, 12.489], [2.796, 2.391, 11.366], [6.095, 4.151, 5.782], [6.471, 9.614, 11.588], [1.507, 3.139, 6.168], [9.418, 0.23, 5.999], [1.541, 8.154, 9.779], [2.141, 4.634, 5.929], [0.182, 6.115, 5.991], [6.435, 3.094, 10.097], [10.441, 2.784, 5.836], [6.279, 2.517, 5.973], [1.749, 6.162, 6.322], [7.219, 9.412, 6.851], [8.988, 1.961, 7.922], [1.733, 9.524, 12.122], [10.395, 1.336, 10.112], [2.459, 2.173, 5.272], [8.832, 9.543, 6.952], [7.054, 3.744, 12.456], [3.796, 8.982, 10.371], [8.32, 8.119, 10.316], [2.629, 7.005, 11.744], [9.32, 8.074, 6.556], [2.61, 7.685, 8.641], [4.846, 8.746, 6.312], [6.202, 2.205, 7.572], [6.778, 5.261, 6.773], [7.97, 9.587, 10.984], [9.443, 6.507, 6.927], [7.706, 5.523, 10.471], [4.414, 9.3, 13.165], [1.699, 2.822, 7.763], [9.465, 6.393, 8.559], [7.808, 2.2, 5.521], [10.042, 6.024, 12.853], [5.408, 7.32, 11.376], [3.26, 8.761, 6.089], [10.015, 6.293, 11.257], [5.09, 1.649, 5.256], [9.194, 1.832, 6.297], [2.964, 1.682, 9.916], [2.371, 8.508, 11.111], [9.324, 9.931, 8.451], [6.602, 7.982, 13.663], [3.969, 6.852, 8.955], [2.619, 8.9, 7.567], [6.53, 4.688, 8.273], [9.094, 3.42, 10.832], [2.715, 6.807, 15.084], [3.077, 2.262, 8.399], [6.088, 8.315, 7.218], [6.265, 6.781, 6.728], [8.875, 6.603, 10.087], [1.315, 3.213, 11.281], [3.602, 1.123, 5.741], [3.71, 3.731, 11.585], [8.343, 5.433, 6.428], [1.749, 6.509, 7.929], [3.114, 3.498, 16.113], [10.05, 7.42, 13.693], [5.746, 3.326, 8.65], [9.173, 0.883, 9.14], [4.89, 7.839, 9.924], [5.972, 8.356, 8.851], [3.092, 10.142, 5.239], [4.138, 3.494, 8.499], [2.884, 1.46, 12.666], [0.731, 8.562, 21.516], [0.78, 10.313, 23.471], [9.974, 10.324, 19.114], [2.146, 10.312, 21.996], [1.579, 8.652, 17.569], [3.527, 10.52, 15.716], [7.395, 3.305, 22.015], [3.146, 7.03, 18.168], [5.984, 1.56, 21.526], [8.41, 3.382, 17.881], [4.644, 3.293, 19.697], [9.986, 5.056, 23.107], [4.177, 8.914, 18.323], [8.839, 10.309, 23.537], [0.665, 5.096, 19.365], [2.179, 5.112, 18.073], [8.506, 5.055, 21.728], [9.911, 7.094, 19.393], [7.395, 6.806, 22.014], [3.582, 10.31, 23.531], [8.84, 6.809, 23.536], [2.146, 3.311, 21.994], [6.654, 10.288, 19.823], [5.944, 8.437, 19.312], [0.736, 10.264, 14.715], [8.911, 3.385, 15.953], [7.398, 10.307, 22.01], [1.765, 1.606, 17.774], [2.005, 10.284, 19.838], [6.025, 3.305, 23.487], [5.979, 5.055, 21.528], [2.145, 6.812, 21.996], [3.261, 8.562, 21.712], [2.286, 8.232, 14.504], [8.509, 8.557, 21.723], [9.985, 8.558, 23.106], [5.842, 4.962, 19.404], [7.165, 6.763, 19.91], [5.98, 8.551, 21.528], [8.839, 3.305, 23.54], [9.987, 1.558, 23.105], [6.026, 6.804, 23.487], [2.966, 10.412, 17.562], [0.729, 5.06, 21.515], [5.984, 1.666, 19.362], [7.057, 8.171, 17.737], [3.858, 6.772, 16.247], [0.782, 3.311, 23.472], [3.248, 3.225, 18.152], [7.206, 3.328, 19.874], [4.728, 5.059, 23.109], [6.024, 10.308, 23.478], [10.755, 8.336, 15.383], [1.897, 6.921, 19.827], [3.263, 1.559, 21.71], [9.859, 2.926, 19.182], [4.728, 8.558, 23.109], [4.797, 4.605, 17.639], [7.278, 5.057, 17.942], [0.604, 1.442, 19.433], [3.259, 5.064, 21.713], [0.781, 6.809, 23.473], [0.572, 8.74, 19.427], [0.734, 1.565, 21.515], [4.729, 1.558, 23.107], [7.828, 1.439, 14.345], [1.867, 3.305, 19.836], [8.512, 1.558, 21.72], [8.429, 6.707, 18.111], [3.582, 3.31, 23.523], [3.582, 6.812, 23.528], [4.383, 1.284, 18.114], [2.705, 10.238, 13.753], [9.85, 5.037, 17.91], [9.368, 0.297, 13.806], [9.021, 9.794, 12.181], [6.682, 5.504, 15.17], [7.557, 3.517, 14.346], [2.535, 5.167, 12.246], [0.72, 4.132, 15.707], [10.135, 1.948, 12.802], [4.752, 4.646, 15.645], [5.766, 3.024, 15.137], [8.878, 9.193, 15.051], [1.29, 6.443, 15.758], [3.36, 5.617, 14.109], [9.24, 7.107, 16.32], [7.115, 1.831, 17.725], [4.661, 6.666, 19.373], [0.792, 5.066, 13.231], [8.754, 5.371, 13.611], [6.058, 0.644, 15.78], [7.977, 7.039, 14.673]]}, "run_times": ["melt and quench of 2 cells with the learned potential PET-MAD, 64 runs (166 atoms): 2,000 to 5,212 s each on 4 vCPUs (AMD EPYC, Intel Xeon).", "r²SCAN relaxation, 128 runs (166 atoms): 101 to 847 s each on 16 vCPUs (AMD EPYC, Intel Xeon).", "HSE06 single point, 4 runs (166 atoms): 490 to 643 s each on 16 vCPUs (AMD EPYC)."]}